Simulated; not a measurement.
{"formula": "LiAl(PO4)(OH)", "space_group": "P-1", "property": "Seebeck coefficient against doping and temperature", "of": {"carriers": "electrons"}, "method": {"name": "Boltzmann equation at a constant relaxation time, on r²SCAN's bands with spin–orbit coupling", "program": "The DFT code and BoltzTraP2 26.3.1", "known_error": "In our only tests with gaps over 1 eV in r²SCAN, on three oxides and TiCoSb, whose gaps reach 2.2 eV, it fell short of all 14 measured coefficients, typically by a third."}, "notes": ["BoltzTraP2 interpolated the bands from 321 k-points that symmetry leaves distinct, and misses further points near the edges by about 1 meV.", "Each mass is that of one parabolic band with as many electrons and the same conductivity or Seebeck coefficient.", "The values without an axis are for grains of all orientations side by side. In so low a symmetry the axes are the conductivity's principal ones, which are found anew at each doping and temperature.", "While one sign of carrier conducts, the coefficient depends on how the relaxation time changes with energy, and not on its length. The second set of values has scattering in proportion to the density of states, which in doped crystals missed measurements by more, nearly always falling short, and sometimes had the wrong sign.", "The highest power factor is sought among the dopings of 10¹⁷ to 10²¹ per cm³ that give the coefficient the carriers' own sign, and leave the Fermi level within 0.5 eV of the gap.", "Doping only moves the Fermi level in the static crystal's bands, which is crude at 10²¹ per cm³. Phonon drag and polarons are left out, and whether the crystal can be so doped or so heated isn't calculated.", "The remaining notes are on the crystal's structure and ground state.", "The gap in r²SCAN is typically 20 to 30% too narrow, by our tests."], "caution": "Some of these results are doubtful; see the notes after them.", "values": {"net_doping_per_cm3": [1e+18, 1e+19, 1e+20, 1e+21], "seebeck_coefficient_microvolt_per_K": {"300 K": [-408, -217, -70, null], "600 K": [-498, -302, -127, null], "900 K": [-552, -355, -170, null]}, "seebeck_coefficient_with_scattering_by_density_of_states_microvolt_per_K": {"300 K": [-359, -174, -46, null], "600 K": [-450, -256, -90, null], "900 K": [-502, -306, -127, null]}, "seebeck_coefficient_by_axis_microvolt_per_K": {"best conducting": {"300 K": [-408, -217, -71, null], "600 K": [-499, -303, -128, null], "900 K": [-552, -356, -171, null]}, "second": {"300 K": [-408, -217, -70, null], "600 K": [-498, -302, -127, null], "900 K": [-552, -355, -170, null]}, "third": {"300 K": [-408, -217, -70, null], "600 K": [-498, -302, -126, null], "900 K": [-550, -354, -169, null]}}, "conductivity_over_relaxation_time_1e18_per_ohm_m_s": {"300 K": [0.054, 0.54, 5.2, null], "600 K": [0.053, 0.52, 5.1, null], "900 K": [0.051, 0.51, 5.0, null]}, "conductivity_over_relaxation_time_by_axis_1e18_per_ohm_m_s": {"best conducting": {"300 K": [0.056, 0.56, 5.4, null], "600 K": [0.055, 0.55, 5.3, null], "900 K": [0.053, 0.53, 5.2, null]}, "second": {"300 K": [0.055, 0.54, 5.3, null], "600 K": [0.053, 0.53, 5.2, null], "900 K": [0.052, 0.52, 5.1, null]}, "third": {"300 K": [0.051, 0.51, 4.9, null], "600 K": [0.05, 0.49, 4.8, null], "900 K": [0.048, 0.48, 4.7, null]}}, "fermi_level_above_the_conduction_band_bottom_eV": {"300 K": [-0.06, 0.01, 0.15, null], "600 K": [-0.17, -0.04, 0.13, null], "900 K": [-0.3, -0.12, 0.1, null]}, "conductivity_mass_in_electron_masses": {"300 K": [0.52, 0.52, 0.54, null], "600 K": [0.54, 0.54, 0.55, null], "900 K": [0.55, 0.55, 0.56, null]}, "seebeck_mass_in_electron_masses": {"300 K": [0.51, 0.52, 0.52, null], "600 K": [0.52, 0.52, 0.52, null], "900 K": [0.52, 0.52, 0.53, null]}, "highest_power_factor_over_relaxation_time_1e10_W_per_m_K2_s": {"300 K": 3.0, "600 K": 8.3, "900 K": 15}, "doping_at_that_power_factor_per_cm3": {"300 K": 3e+19, "600 K": 9e+19, "900 K": 2e+20}, "seebeck_coefficient_at_that_power_factor_microvolt_per_K": {"300 K": -131, "600 K": -132, "900 K": -136}, "gap_of_these_bands_eV": 6.75}, "structure": {"cell": {"a": 5.032, "b": 5.192, "c": 7.037, "alpha": 106.55, "beta": 109.33, "gamma": 97.93}, "sites": [["Li", "2i", 0.2508, 0.6088, 0.1837], ["Al", "1a", 0, 0, 0], ["Al", "1b", 0, 0, 0.5], ["H", "2i", 0.3407, 0.0703, 0.347], ["P", "2i", 0.3255, 0.6411, 0.7674], ["O", "2i", 0.1211, 0.673, 0.8905], ["O", "2i", 0.139, 0.9594, 0.2746], ["O", "2i", 0.2611, 0.7902, 0.6047], ["O", "2i", 0.3034, 0.3319, 0.6611], ["O", "2i", 0.3562, 0.2392, 0.0724]], "relaxed_in": "r²SCAN", "starting_structure": "a measured one from the Crystallography Open Database"}, "ground_state": {"method": "r²SCAN", "program": "dft", "energy_above_hull_meV_per_atom": 0, "magnetic_order": "none"}, "notes_on_the_results": {"notes": ["The bands have a gap of 6.75 eV, against a gap of 6.75 eV without spin–orbit coupling.", "Within 0.3 eV of their bottom, the conduction bands have minima at Γ (one valley).", "A null Seebeck coefficient at one doping is where the Fermi level would lie over 0.5 eV beyond the gap, which wasn't calculated."]}, "run_times": {"this_property": ["r²SCAN+SOC single point with band energies, 3 runs (18 atoms, 72 k-points): from 11 s (bands at 7 k-points) to 33 s (bands at 218 k-points) on 16 vCPUs (AMD EPYC), summing to 72 s.", "BoltzTraP2, band interpolation and Boltzmann transport (18 atoms, 8 bands, 321 irreducible k-points): 8 s on 4 vCPUs (Intel Xeon).", "BoltzTraP2, band interpolation and search for valleys (18 atoms, 8 bands, 321 irreducible k-points): 5 s on 4 vCPUs (Intel Xeon).", "Together these used 20 vCPU-minutes."]}}